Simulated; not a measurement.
{"formula": "KCuCl3", "space_group": "P2_1/c", "property": "magnetic ground state among collinear orders", "method": {"name": "r²SCAN+U (U = 3 eV on Cu)", "program": "dft", "known_error": "It can choose the wrong order, or give one to a crystal that really has none, and on three antiferromagnets of divalent Cu in our tests, r²SCAN with a U made the strongest coupling 1.3 to 1.9 times the measured one. Its competing phases and elements may have used one too. Put on one zero, their energies agreed within 0.13 meV per atom in nine of ten, but about one magnetic run in fifty ended in another state."}, "notes": ["The moments are spins alone, and a site's is that within a sphere whose radius is about 0.4 of its atom's shortest bond.", "A label such as Cl2 counts that element's sites, in the structure's order.", "In our tests on five chlorides and bromides, the gap in r²SCAN with a U was up to 1.5 eV too narrow."], "caution": "Some of these results are doubtful; see the notes after them.", "structure": {"cell": {"a": 4.026, "b": 13.818, "c": 8.743, "beta": 96.81}, "sites": [["K", "4e", 0.219, 0.1697, 0.4434], ["Cu", "4e", 0.2367, 0.5492, 0.6572], ["Cl", "4e", 0.181, 0.0988, 0.0337], ["Cl", "4e", 0.2712, 0.6988, 0.7634], ["Cl", "4e", 0.3209, 0.5079, 0.1792]], "relaxed_in": "r²SCAN+U (U = 3 eV on Cu)", "starting_structure": "a measured one from the Crystallography Open Database"}, "values": {"magnetic_order": "antiferromagnetic", "kind_of_order_is_decided_in_this_method": true, "net_moment_μB_per_formula_unit": 0.0, "site_moments_μB": {"Cu": [0.59, -0.59], "Cl2": [0.08, -0.08], "Cl3": [0.08, -0.08]}, "list_of_orders": [{"order": "the ground state's order (spins opposed in all of the Cu–Cu pairs at 3.43 Å, all at 3.91 Å, all at 6.27 Å and all at 7.06 Å)", "energy_meV_per_magnetic_atom": -1.1}, {"order": "spins opposed in all of the Cu–Cu pairs at 3.43 Å, none at 3.91 Å, none at 6.27 Å and none at 7.06 Å", "energy_meV_per_magnetic_atom": -1.0}, {"order": "spins opposed in none of the Cu–Cu pairs at 3.43 Å, none at 3.91 Å, all at 6.27 Å and half at 7.06 Å", "energy_meV_per_magnetic_atom": -0.8}, {"order": "spins opposed in none of the Cu–Cu pairs at 3.43 Å, all at 3.91 Å, none at 6.27 Å and half at 7.06 Å", "energy_meV_per_magnetic_atom": -0.7}, {"order": "parallel spins", "energy_meV_per_magnetic_atom": 0}]}, "measured": ["Measurements find no magnetic order, by inelastic neutron scattering (with its spins paired in weakly coupled dimers; Cavadini et al., European Physical Journal B, 1999)."], "ground_state": {"method": "r²SCAN+U", "program": "dft", "energy_above_hull_meV_per_atom": 0}, "notes_on_the_results": {"notes": ["By their coarse meshes of k-points, the list's energies can be several meV off.", "Learned potentials relaxed some other structures of this formula and put them higher, and DFT didn't calculate them, so one may still be lower.", "Spins are opposed in all of the Cu–Cu pairs at 3.43 Å and in all at 3.91 Å. The spins form alternating (110) layers, 1.5 to 2.3 Å apart.", "This is the lowest state found from 14 collinear starts. The list's distances and energies, per Cu, are from rougher runs with fewer k-points, on the structure relaxed from parallel spins. With the full k-points, and relaxed only where that promised a gain, this state lies 1.1 meV per Cu below parallel spins. Relaxing this order promised next to no gain, so its structure is the one to which the parallel start relaxed. The list leaves out further states, from −0.7 up.", "The electrons with a U may settle in several states, and this is the lowest that a search found in this cell."]}}